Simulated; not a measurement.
{"formula": "BaCa2MgTe4", "space_group": "Cmcm", "property": "Bader charges", "method": {"name": "r²SCAN+rVV10, with Bader's analysis of the density", "program": "our DFT code", "known_error": "In our tests on over 100 crystals, our DFT code's and VASP's mean charges of an element differed by 0.01 e in the median, and by about 0.3 e at most, in perchlorates, where our DFT code's match a calculation with all the electrons."}, "notes": ["Sites are numbered by element in the order of the structure's list, and are given only where an element's atoms differ by 0.05 e or more.", "A Bader charge is not an oxidation state: in a salt it's usually smaller, and in an alloy it also counts how the atoms share the space.", "Our own script averages the atoms' charges, and gives any maximum of the density on a bond between two like atoms of a non-metal or metalloid to those atoms.", "The values leave out spin–orbit coupling.", "The remaining notes are on the crystal's structure and ground state.", "The gap in r²SCAN+rVV10 is typically 20 to 30% too narrow, by our tests.", "With spin–orbit coupling a gap in r²SCAN+rVV10 is usually too narrow, so it needn't be nearer the real one than the gap without."], "values": {"mean_charges_e": {"Ba": 1.44, "Ca": 1.48, "Mg": 1.61, "Te": -1.5}, "charges_of_unlike_sites_e": {"Te1": -1.44, "Te2": -1.56, "Te3": -1.5}, "mean_basin_volumes_Å3": {"Ba": 29.8, "Ca": 15.0, "Mg": 6.9, "Te": 51.8}}, "structure": {"cell": {"a": 4.57, "b": 15.316, "c": 15.656}, "sites": [["Ba", "4c", 0, 0.1226, 0.25], ["Ca", "8f", 0, 0.3723, 0.0535], ["Mg", "4c", 0, 0.8479, 0.25], ["Te", "4a", 0, 0, 0], ["Te", "4c", 0, 0.4501, 0.25], ["Te", "8f", 0, 0.2653, 0.616]], "relaxed_in": "r²SCAN+rVV10", "starting_structure": "a calculated one from the Alexandria database"}, "ground_state": {"method": "r²SCAN+rVV10", "program": "our DFT code", "energy_above_hull_meV_per_atom": 46, "magnetic_order": "none"}, "run_times": {"this_property": ["Our DFT code, r²SCAN+rVV10 single point with Bader charges (16 atoms, 80 k-points): 12 s on 16 vCPUs (AMD EPYC)."]}}